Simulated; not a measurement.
{"formula": "CsTl(HF2)2", "space_group": "I422", "property": "refractive index and optical absorption", "method": {"name": "r²SCAN by independent particles, moved to HSE06's gap, without excitons, local fields, phonons or spin–orbit coupling", "program": "dft", "known_error": "In our tests on 54 crystals with direct gaps over 1.2 eV, it missed the refractive index measured below the gap by 3% on average, while Abbe numbers were about a quarter too high, and absorption near the edge was often only half the measured."}, "notes": ["The onsets share the error of HSE06's gap. In our tests on ten halides of Tl or Pb, HSE06 without spin–orbit coupling missed the measured gap by 0.3 eV on average, either way.", "In our tests on five halides of Tl or Pb, HSE06's gap with the coupling was 0.4 to 1.0 eV narrower than the measured one.", "Coordinates of k are in the reciprocal axes of the conventional cell.", "The remaining notes are on the crystal's structure and ground state.", "Without spin–orbit coupling, the gap in r²SCAN of a halide of Tl or Pb is typically about 10% too narrow.", "With spin–orbit coupling a gap in r²SCAN is usually too narrow, so it needn't be nearer the real one than the gap without."], "caution": "Some of these results are doubtful; see the notes after them.", "structure": {"cell": {"a": 5.962, "c": 7.569}, "sites": [["Cs", "2a", 0, 0, 0], ["Tl", "2b", 0, 0, 0.5], ["H", "4d", 0, 0.5, 0.25], ["F", "8j", 0.1351, 0.6351, 0.25]], "relaxed_in": "r²SCAN", "starting_structure": "a calculated one from the Open Quantum Materials Database"}, "values": {"refractive_index_at_long_wavelengths": 1.58, "electronic_permittivity": 2.51, "refractive_index_at_589_nm": 1.6, "birefringence_at_long_wavelengths": 0.002, "birefringence_at_589_nm": 0.001, "abbe_number": 46, "onset_of_direct_absorption_at_1_per_μm_eV": 7.0, "onset_above_band_gap_eV": 0.55, "onset_of_direct_absorption_at_10_per_μm_eV": 7.01, "direct_absorption_at_589_nm_per_μm": 0, "efficiency_of_an_ideal_solar_cell_0.5_μm_thick_by_direct_absorption_percent": 0.0}, "ground_state": {"method": "r²SCAN", "program": "dft", "energy_above_hull_meV_per_atom": 15, "magnetic_order": "none"}, "notes_on_the_results": {"notes": ["Every transition is moved up by 0.85 eV, which makes the least direct gap 7.00 eV, as in HSE06. The band gap in HSE06 is 6.46 eV, and without phonons nothing is absorbed between the two.", "The transition across r²SCAN's least direct gap, at the zone-boundary point k = (0.5, 0, 0.5), is allowed: its Kane energy 2|p|²/m is 3.27 eV, as a mean over polarisations (3.2 across c and 3.4 along c).", "Up to 14 eV, the mean ε₂, smoothed by 0.1 eV, has peaks of 4.5 at 7.2 eV, 2.7 at 8.8 eV, 1.5 at 10.6 eV and 2.2 at 12.7 eV.", "Spin–orbit coupling, which is left out, narrows the least direct gap by 0.66 eV, and may move the onsets by as much."]}, "run_times": {"this_property": ["HSE06 single point with band energies (8 atoms, 75 k-points, bands at 5 k-points): 6 s on 16 vCPUs (AMD EPYC).", "r²SCAN single point with independent-particle optics (8 atoms, 5×5×5 k-mesh, 56 bands, k·p interpolation between the k-points): 27 s on 4 vCPUs (Intel Xeon).", "r²SCAN single point with independent-particle optics (8 atoms, 5×5×5 k-mesh, 1 k-point for the optics, 19 empty bands): 10 s on 4 vCPUs (Intel Xeon).", "Together these used 4.1 vCPU-minutes."]}}